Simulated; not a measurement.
{"formula": "SmNiO3", "space_group": "Pnma", "property": "magnetic moments under pressure", "method": {"name": "r²SCAN+U (U = 2.4 eV on Ni), from cells of slightly less and more volume with the shape and atoms relaxed, at 0 K", "program": "our DFT code", "known_error": "In our tests of r²SCAN on three strongly magnetic metals, the net moment's fall with pressure was within 12% of the measured one in two of them, but three times too small in YFe₂, and in 29 crystals whose d ln m/d ln V was 1 or more, another meta-GGA found no magnetic order in half, and typically differed by a factor of two in the rest; none of those tests used our PAW files with 4f in the core."}, "notes": ["The remaining notes are on the crystal's structure and ground state.", "Sm is calculated as trivalent, with its 4f electrons held in the core, so their moment and levels are left out. Its PAW file is pslibrary's, regenerated with an added f projector that was set by agreement with VASP.", "r²SCAN+U can choose the wrong magnetic order, or give one to a crystal that really has none."], "caution": "Some of these results are doubtful; see the notes after them.", "values": {"hydrostatic_bulk_modulus_GPa": 172}, "measured": ["Measured: bulk modulus 167 GPa (powder, synchrotron XRD in a diamond anvil cell)."], "structure": {"cell": {"a": 5.469, "b": 7.554, "c": 5.304}, "sites": [["Sm", "4c", 0.0576, 0.25, 0.4866], ["Ni", "4a", 0, 0, 0], ["O", "4c", 0.4832, 0.25, 0.5826], ["O", "8d", 0.2061, 0.5437, 0.707]], "relaxed_in": "r²SCAN+U (U = 2.4 eV on Ni)", "starting_structure": "a measured one from the Crystallography Open Database"}, "ground_state": {"method": "r²SCAN+U", "program": "our DFT code", "energy_above_hull_meV_per_atom": 0, "magnetic_order_without_4f_moments": "ferromagnetic"}, "notes_on_the_results": {"notes": ["With 2% less and more volume (steps of 0.02 in ln V), and the shape and atoms relaxed, in the same magnetic order, the pressure changes by +3.60 and −3.28 GPa, which is a bulk modulus of 172 GPa. Each 1% of volume changes a by 0.55%, b by 0.25% and c by 0.20%.", "The integral of the spin density's size, which is 0.30 μB per atom, changes by −2.66% when squeezed and by +2.73% when stretched, so d ln m/d ln V is 1.35. The net moment doesn't change.", "Its elastic constants didn't settle whether the structure is mechanically stable, and these results are for it with its symmetry kept.", "The remaining notes are on the crystal's structure and ground state.", "The crystal comes out as a metal with its U, which suits insulators: a U favours moments, and an order of charges or orbitals that would open a gap can be missed."]}, "run_times": {"this_property": ["Our DFT code, r²SCAN+U relaxation in a fixed cell, 6 runs (20 atoms, 420 k-points, spin-polarised): from 45 s (1 step) to 71 s (4 steps) on 16 vCPUs (AMD EPYC), summing to 6.0 min."]}}